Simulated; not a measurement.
{"formula": "YHfAs2", "space_group": "R-3m", "property": "electric field gradients and quadrupole couplings", "method": {"name": "r²SCAN", "program": "dft", "known_error": "In our tests on 74 crystals, 83 quadrupole couplings of various elements lay typically 10% from the measured ones, and within 25% four times in five, though small ones can be far off."}, "notes": ["The gradients are for atoms at rest. Vzz is the tensor's principal value of largest size. A coupling is the size of eQVzz/h, for the isotope's tabulated quadrupole moment Q (Stone, IAEA, INDC(NDS)-0833, 2021).", "Spin–orbit coupling is left out, which can move the gradients at and beside Hf. In our tests it moved some heavy elements' by next to nothing, and Bi's in Bi₂Se₃ by over half."], "caution": "Some of these results are doubtful; see the notes after them.", "structure": {"cell": {"a": 3.94, "c": 19.505}, "sites": [["Y", "3a", 0, 0, 0], ["Hf", "3b", 0, 0, 0.5], ["As", "6c", 0, 0, 0.2441]], "relaxed_in": "r²SCAN", "starting_structure": "a calculated one from the Alexandria database"}, "values": {"sites": {"Y": {"Vzz_1e21_V_per_m2": 0.74, "asymmetry": 0.0}, "Hf": {"Vzz_1e21_V_per_m2": -3.58, "asymmetry": 0.0, "isotope": "177Hf", "quadrupole_coupling_size_MHz": 292, "highest_NQR_line_MHz": 62.6}, "As": {"Vzz_1e21_V_per_m2": -0.68, "asymmetry": 0.0, "Vzz_axis": "along c", "isotope": "75As", "quadrupole_coupling_size_MHz": 5.11, "highest_NQR_line_MHz": 2.56}}}, "ground_state": {"method": "r²SCAN", "program": "dft", "energy_above_hull_meV_per_atom": 19, "magnetic_order": "none"}, "notes_on_the_results": {"notes": ["By Löwdin's projections, As's p orbital along the axis of Vzz holds 1.33 electrons, and the two across it 1.33 each on average. These counts move charge from anions to cations, so they compare only between sites with like neighbours, and to about 0.03 electron. In our tests an imbalance of under 0.2 electron followed the gradient poorly.", "At Y and Hf, a coarser mesh of k-points may change the gradient by up to a quarter, or by 0.04 × 10²¹ V/m² where it is small."]}, "run_times": {"this_property": ["r²SCAN single point with electric field gradients, 2 runs (4 atoms): 11 s (5,324 k-points) and 21 s (10,976 k-points) on 16 vCPUs (AMD EPYC).", "r²SCAN single point (4 atoms, 2,916 k-points): 28 s on 4 vCPUs (AMD EPYC).", "Together these used 10 vCPU-minutes."]}}